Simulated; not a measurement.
{"formula": "BaLaAgSeS2", "space_group": "Cmcm", "property": "Seebeck coefficient against doping and temperature", "of": {"carriers": "electrons"}, "method": {"name": "Boltzmann equation at a constant relaxation time, on r²SCAN's bands with spin–orbit coupling and without rVV10", "program": "The DFT code and BoltzTraP2 26.3.1", "known_error": "In our only tests with gaps over 1 eV in r²SCAN, on three oxides and TiCoSb, whose gaps reach 2.2 eV, it fell short of all 14 measured coefficients, typically by a third. Our checks add no k-points between the lines that a note describes, so a value can occasionally be off by several times what they show, above all where many bands cross near an edge, as in a supercell."}, "notes": ["Each mass is that of one parabolic band with as many electrons and the same conductivity or Seebeck coefficient.", "The values without an axis are for grains of all orientations side by side.", "While one sign of carrier conducts, the coefficient depends on how the relaxation time changes with energy, and not on its length. The second set of values has scattering in proportion to the density of states, which in doped crystals missed measurements by more, nearly always falling short, and sometimes had the wrong sign.", "The highest power factor is sought among the dopings of 10¹⁷ to 10²¹ per cm³ that give the coefficient the carriers' own sign, and leave the Fermi level within 0.5 eV of the gap.", "Doping only moves the Fermi level in the static crystal's bands, which is crude at 10²¹ per cm³. Phonon drag and polarons are left out, and whether the crystal can be so doped or so heated isn't calculated.", "The remaining notes are on the crystal's structure and ground state.", "r²SCAN+rVV10 puts Cu's and Ag's filled d levels too high, so such a compound's gap is typically 0.6 to 1.1 eV too narrow, and can close."], "values": {"net_doping_per_cm3": [1e+18, 1e+19, 1e+20, 1e+21], "seebeck_coefficient_microvolt_per_K": {"300 K": [-495, -299, -123, -30], "600 K": [-584, -386, -196, -57], "900 K": [-634, -437, -243, -79]}, "seebeck_coefficient_with_scattering_by_density_of_states_microvolt_per_K": {"300 K": [-454, -259, -92, -11], "600 K": [-539, -342, -155, -29], "900 K": [-587, -389, -197, -46]}, "seebeck_coefficient_by_axis_microvolt_per_K": {"a": {"300 K": [-495, -299, -124, -33], "600 K": [-585, -387, -198, -62], "900 K": [-638, -440, -247, -87]}, "b": {"300 K": [-503, -307, -129, -19], "600 K": [-589, -391, -199, -39], "900 K": [-632, -434, -238, -57]}, "c": {"300 K": [-490, -294, -118, null], "600 K": [-576, -378, -190, -58], "900 K": [-628, -430, -238, -78]}}, "conductivity_over_relaxation_time_1e18_per_ohm_m_s": {"300 K": [0.031, 0.31, 3.1, 28], "600 K": [0.031, 0.31, 3.0, 27], "900 K": [0.03, 0.3, 3.0, 26]}, "conductivity_over_relaxation_time_by_axis_1e18_per_ohm_m_s": {"a": {"300 K": [0.051, 0.51, 5.1, 48], "600 K": [0.051, 0.51, 5.1, 48], "900 K": [0.05, 0.5, 5.0, 47]}, "b": {"300 K": [0.019, 0.19, 2.0, 18], "600 K": [0.02, 0.2, 2.0, 17], "900 K": [0.019, 0.19, 1.9, 15]}, "c": {"300 K": [0.023, 0.23, 2.2, null], "600 K": [0.021, 0.21, 2.1, 17], "900 K": [0.02, 0.2, 2.0, 17]}}, "undoped_seebeck_coefficient_microvolt_per_K": {"900 K": -418}, "undoped_seebeck_coefficient_with_scattering_by_density_of_states_microvolt_per_K": {"900 K": -796}, "undoped_seebeck_coefficient_by_axis_microvolt_per_K": {"a": {"900 K": -521}, "b": {"900 K": -554}, "c": {"900 K": null}}, "undoped_conductivity_over_relaxation_time_1e18_per_ohm_m_s": {"900 K": 1.6e-05}, "undoped_conductivity_over_relaxation_time_by_axis_1e18_per_ohm_m_s": {"a": {"900 K": 2.5e-05}, "b": {"900 K": 9.6e-06}, "c": {"900 K": 1.3e-05}}, "undoped_carriers_of_each_sign_per_cm3": {"900 K": 360000000000000.0}, "fermi_level_above_the_conduction_band_bottom_eV": {"300 K": [-0.08, -0.02, 0.07, 0.34], "600 K": [-0.22, -0.1, 0.04, 0.34], "900 K": [-0.38, -0.2, 0.0, 0.32]}, "conductivity_mass_in_electron_masses": {"300 K": [0.91, 0.91, 0.91, 1.0], "600 K": [0.92, 0.92, 0.93, 1.0], "900 K": [0.95, 0.95, 0.95, 1.1]}, "seebeck_mass_in_electron_masses": {"300 K": [1.0, 1.0, 1.0, 0.99], "600 K": [1.0, 1.0, 1.0, 0.96], "900 K": [0.99, 0.99, 0.99, 0.92]}, "highest_power_factor_over_relaxation_time_1e10_W_per_m_K2_s": {"300 K": 4.7, "600 K": 13, "900 K": 22}, "doping_at_that_power_factor_per_cm3": {"300 K": 9e+19, "600 K": 2e+20, "900 K": 3e+20}, "seebeck_coefficient_at_that_power_factor_microvolt_per_K": {"300 K": -133, "600 K": -138, "900 K": -149}, "gap_of_these_bands_eV": 2.05}, "structure": {"cell": {"a": 4.264, "b": 13.93, "c": 11.003}, "sites": [["Ag", "4c", 0, 0.4732, 0.25], ["Ba", "4c", 0, 0.759, 0.25], ["La", "4a", 0, 0, 0], ["Se", "4c", 0, 0.0873, 0.25], ["S", "8f", 0, 0.3659, 0.0652]], "relaxed_in": "r²SCAN+rVV10", "starting_structure": "a calculated one from the Open Quantum Materials Database"}, "ground_state": {"method": "r²SCAN+rVV10", "program": "dft", "energy_above_hull_meV_per_atom": 22, "magnetic_order": "none"}, "notes_on_the_results": {"notes": ["The bands have a gap of 2.05 eV, against a gap of 2.09 eV without spin–orbit coupling. r²SCAN puts empty f bands too low and filled ones too high, so these results would be unreliable if the narrow f bands of La lay near a band edge, which this calculation doesn't tell.", "Within 0.3 eV of their bottom, the conduction bands have minima at the zone-boundary point k = (0, 1, 0) (one valley). Here k is in the reciprocal axes of the conventional cell. Valleys with a barrier of under 15 meV between them count as one. Where two bands cross, the interpolation can make the crossing look like a valley.", "The sums count the calculated bands' states within 1.2 eV of the band edges, with BoltzTraP2's limit on the Fermi function's argument (fd._FD_XMAX) set to 60. For the second set, our script finds the mean squared velocity at each energy in bins of 0.005 meV, on up to eight randomly shifted k-meshes.", "BoltzTraP2 interpolated the bands from 309 k-points that symmetry leaves distinct, and misses further points near the edges by about 1 meV. The crystal's lattice planes lie up to 11.0 Å apart, so each k-point near a band edge was put on a line of 12 across the zone, at right angles to those planes. As a check, the sums were repeated with lines of half as many, and with a Fourier series that is smoother from one line to the next, each time with other random shifts. That changes the given tables of Seebeck coefficients and conductivities by 5% or less, with a coefficient's size taken as at least 86 μV/K and at most 500. Any that it changes by over 5%, or doesn't give, is null, as is an axis's coefficient wherever its conductivity is. So is any mass or power factor that rests on one, or itself changes by over 10%, or whose best doping isn't settled.", "The undoped values hang on the gap, and the coefficient above all on the assumption that electrons and holes have the same relaxation time. At 900 K they hold only for a perfect crystal, since a real one's defects can outnumber so few carriers. At 300 and 600 K so few carriers cross the gap that they aren't given."]}, "run_times": {"this_property": ["r²SCAN single point, 2 runs (12 atoms): 13 s (40 k-points) and 13 s (144 k-points) on 4 vCPUs (AMD EPYC).", "r²SCAN single point with band energies, 2 runs (12 atoms, 40 k-points): 13 s (bands at 8 k-points) and 21 s (bands at 52 k-points) on 4 vCPUs (AMD EPYC).", "r²SCAN+SOC single point with band energies, 3 runs (12 atoms, 40 k-points): from 30 s (bands at 39 k-points) to 76 s (bands at 90 k-points) on 16 vCPUs (Intel Xeon), summing to 3.0 min.", "r²SCAN+SOC single point with band energies (12 atoms, 40 k-points, bands at 184 k-points): 1.8 min on 16 vCPUs (Intel Xeon).", "BoltzTraP2, band interpolation and Boltzmann transport, 3 runs (12 atoms, 13 bands): from 15 s (309 irreducible k-points) to 19 s (205 irreducible k-points) on 4 vCPUs (Intel Xeon), summing to 49 s.", "BoltzTraP2, band interpolation and search for valleys (12 atoms, 13 bands, 131 irreducible k-points): 4 s on 4 vCPUs (AMD EPYC).", "Together these used 84 vCPU-minutes."]}}